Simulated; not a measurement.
{"formula": "TlBa2PuF8", "space_group": "I-4m2", "property": "a calculation that gave no result", "of": {"calculation": "an absorption spectrum", "settings": {"gap": "HSE06", "wavelength": 589, "thickness": 500}}, "method": {"name": "an absorption spectrum, for the crystal as relaxed in r²SCAN", "program": "dft"}, "notes": ["The remaining notes are on the crystal's structure and ground state.", "A partly filled 5f shell has several states in r²SCAN, and a calculation can end in one that is up to 0.1 eV per atom above the lowest, with another gap and another ranking of the magnetic orders.", "The ground state leaves out spin–orbit coupling, which may narrow its gap.", "With moments on an open 5f shell, the gap in r²SCAN was typically one to two thirds of HSE06's in our tests, both without spin–orbit coupling, which may narrow them.", "r²SCAN can choose the wrong magnetic order, or give one to a crystal that really has none."], "caution": "The crystal's structure or ground state is in some doubt; see the notes after the results.", "structure": {"cell": {"a": 6.043, "c": 12.329}, "sites": [["Tl", "2a", 0, 0, 0], ["Ba", "2b", 0, 0, 0.5], ["Ba", "2c", 0, 0.5, 0.25], ["Pu", "2d", 0, 0.5, 0.75], ["F", "16j", 0.2236, 0.2594, 0.638]], "relaxed_in": "r²SCAN", "starting_structure": "a calculated one from the Alexandria database"}, "ground_state": {"method": "r²SCAN", "program": "dft", "energy_above_hull_meV_per_atom": 22, "magnetic_order": "ferrimagnetic"}, "notes_on_the_results": {"notes": ["The electrons settled in another state when the spectrum was calculated.", "The remaining notes are on the crystal's structure and ground state.", "The ground state's moments on plutonium are the spins alone, without the orbital moments that spin–orbit coupling brings. The real moments on plutonium, and their order, may be quite different, or they may vanish.", "Its opposed Pu moments are equal, as in an antiferromagnet, and it counts as ferrimagnetic only because the cell that was calculated lacks the symmetry that relates their sites in the structure that is given.", "In its magnetic order, a distortion shifts atoms by up to 0.03 Å, which is averaged out in the structure that is given."]}, "run_times": {"this_calculation": ["r²SCAN single point with independent-particle optics (24 atoms, 98 k-points, 1 k-point for the optics, 77 empty bands, spin-polarised): 4.2 min on 16 vCPUs (Intel Xeon)."]}}